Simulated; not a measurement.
{"formula": "Na3AcBi2Se6", "space_group": "C2/m", "property": "Bader charges", "method": {"name": "r²SCAN+rVV10, with Bader's analysis of the density", "program": "our DFT code", "known_error": "In our tests on over 100 crystals, our DFT code's and VASP's mean charges of an element differed by 0.01 e in the median, and by about 0.3 e at most, in perchlorates, where our DFT code's match a calculation with all the electrons."}, "notes": ["A Bader charge is not an oxidation state: in a salt it's usually smaller, and in an alloy it also counts how the atoms share the space.", "Our own script averages the atoms' charges, and gives any maximum of the density on a bond between two like atoms of a non-metal or metalloid to those atoms.", "The values leave out spin–orbit coupling.", "The remaining notes are on the crystal's structure and ground state.", "Without spin–orbit coupling, the gap in r²SCAN+rVV10 of a compound of Pb, Bi or Po can be far wider than the real one, as it is in PbTe and Bi₂Te₃.", "With spin–orbit coupling a gap in r²SCAN+rVV10 is usually too narrow, so it needn't be nearer the real one than the gap without."], "values": {"mean_charges_e": {"Na": 0.86, "Bi": 1.18, "Ac": 1.99, "Se": -1.15}, "mean_basin_volumes_Å3": {"Na": 9.8, "Bi": 23.7, "Ac": 25.4, "Se": 38.1}}, "structure": {"cell": {"a": 7.407, "b": 12.842, "c": 7.388, "beta": 109.53}, "sites": [["Na", "2a", 0, 0, 0], ["Na", "4g", 0, 0.3323, 0], ["Bi", "4h", 0, 0.167, 0.5], ["Ac", "2d", 0, 0.5, 0.5], ["Se", "4i", 0.2354, 0, 0.7469], ["Se", "8j", 0.2454, 0.1738, 0.2562]], "relaxed_in": "r²SCAN+rVV10", "starting_structure": "a calculated one from the Alexandria database"}, "ground_state": {"method": "r²SCAN+rVV10", "program": "our DFT code", "energy_above_hull_meV_per_atom": 1, "magnetic_order": "none"}, "run_times": {"this_property": ["Our DFT code, r²SCAN+rVV10 single point with Bader charges (12 atoms, 5×5×5 k-mesh): 21 s on 16 vCPUs (Intel Xeon)."]}}